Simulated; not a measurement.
{"property": "hyperfine couplings of a paramagnetic defect, as ESR and ENDOR would see them", "host": "α-Al₂O₃", "formula": "Al2O3", "defect": "C on a site of Al next to Ca on a site of Al", "symbol": "C_Al–Ca_Al", "charge": 1, "spin_S": "1/2", "method": "Every coupling is calculated by DFT, and not measured, in the plane-wave PAW program VASP 6.6.1 (a patched build), with the tensors as in Szász, Hornos, Marsman and Gali (Phys. Rev. B 88, 075202). Each is under its method's name: the screened hybrid HSE06; DD-PBE0, an unscreened hybrid with a share of 1/ε∞ = 0.322 of exact exchange (with ε∞ from r²SCAN in our DFT code); the meta-GGA r²SCAN; or the GGA PBEsol. With less exact exchange a trapped carrier tends to spread further. The cell has 190 sites, on r²SCAN's lattice from our DFT code, with the Γ point alone, a cutoff of 400 eV and the PAW files Al_GW, C, Ca_sv_GW and O. The starting structure and the spin came from an earlier search over sites, shapes and spins, in r²SCAN and HSE06 in our DFT code. HSE06 relaxed it at that spin, aiming at forces under 0.05 eV/Å. Each method was then made self-consistent at that one structure and spin, from HSE06's orbitals. The contact term includes VASP's perturbative term for the core's polarisation at C and O, which VASP finds with a GGA's potential in every method. It leaves out the frozen core's polarisation at Al and Ca. The calculation is scalar-relativistic, with no spin–orbit coupling, and so has no g shift and no orbital term. It has no vibrations either. Nuclear spins, moments and abundances are from EasySpin's table, after Stone (IAEA INDC(NDS)-0658 and 0650).", "lab_check": "For nuclei other than transition-metal guests' own, the method passed its check against 73 measured couplings of 45 centres: HSE06's median error in a coupling's size was 7%, with 65 within 30%. DD-PBE0's was 7%, r²SCAN's 10% and PBEsol's 19%. HSE06's median error in 16 measured quadrupole couplings' sizes was 8%, and 58 of 71 centres had the point group of their source's model. Signs weren't checked, and many of the measured values were read from abstracts or from others' tables. Another 8 measured centres have no finished calculation.", "known_error": "In tests in HSE06 on a few centres, the largest coupling of the atom with the most spin changed by up to 7% in a cell twice as large (5 centres, in SiC, AlN, Si₃N₄ and HfO₂), by up to 3% with a higher cutoff and finer grids (9 centres), and by under 1% when relaxed further (10). In the first two of those tests, weaker couplings changed by up to 11% and 6%. All of those were at the Γ point. For five more centres in smaller cells of InGaZnO₄, In₂O₃ and ZnO, three of them at a mean-value point, the higher cutoff and finer grids changed none by over 4%. In narrower gaps the spin reaches further, and the errors are larger: for Se⁺ in Si, in PBEsol, 512 sites on a mesh changed the nearest Si's coupling by about 20%, and a weaker one by over a factor of two. Each PAW file was tested on a few small radicals or free ions, against all-electron X2C in PySCF in the same functional, with the coupling's operator by our own code. Each isotope below has VASP's error in a for the worst test with s-like spin, and for the worst with pure p or d spin, whose a comes from polarisation alone, where there was such a test. Those errors are percentages of the all-electron HSE06 value, and a positive one lies on the side away from zero. With p or d spin, much of r²SCAN's and PBEsol's difference from HSE06 in a is this error in the core's treatment, so b and the atoms' spins compare the functionals more fairly. The field gradients weren't tested in that way. Quadrupole couplings of B, Zn, Ga, Ge and In may be somewhat off. Searching 61 defects again, with three times the random moves, found a lower state at 7 of their 183 stable charges (4%).", "definitions": "Couplings are for H = S·A·I, with the state's whole spin S, and include the sign of the isotope's magnetic moment. The isotropic part a is the contact term. The axial part b is half of the dipolar principal value of largest size, so an axial tensor has a + 2b along its axis and a − b across it. At g = 2, 28.0 MHz splits a line by 1 mT. Vzz is the electric field gradient's principal value of largest size, and η is |Vxx − Vyy|/|Vzz|. In the methods other than HSE06, b and Vzz are from the principal values whose axes lie nearest to HSE06's. An atom's spin is the net spin, in electrons, of all the space that is nearer to it than to any other atom, so a vacancy's is shared among its neighbours. The parts by angular momentum are those within its PAW sphere, which misses much of a diffuse orbital and can take in some of a neighbour's. Places are in Å from the defect's middle. They and the axes are in the Cartesian frame of the primitive cell below. A small v is a vacancy.", "notes": ["The search met a lower state, at this charge or another, in which the host had rearranged further or another defect had formed. That state wasn't taken as a start.", "The quadrupole coupling of Al may be somewhat too small, through its PAW file."], "structure_in_HSE06": {"in_words": "One Ca lies on a 6-fold site of Al, with 6 O at 2.08 to 2.34 Å. One C lies 0.92 Å from a 6-fold site of Al, with 3 O at 1.28 to 1.30 Å. Those two atoms are 3.07 Å apart.", "atoms_as_element_x_y_z_spin": ["Ca 0.00 1.31 -0.81 0.02", "C 0.00 -1.31 0.81 0.00", "O 0.65 -0.20 0.86 0.00", "O 0.66 -2.42 0.78 0.00", "O -1.29 -1.30 0.83 0.00", "O -0.94 -0.39 -1.56 0.67", "O 1.94 1.60 -1.48 0.00", "O -1.03 3.03 -1.47 0.00", "O -1.50 1.52 0.87 0.00", "O 0.80 2.71 0.84 0.01", "O -0.82 -2.59 -1.57 0.24"]}, "spin_on_all_atoms_by_element": {"HSE06": {"Al": 0.0, "C": 0.0, "Ca": 0.02, "O": 0.99}, "DD-PBE0": {"Al": -0.01, "C": 0.0, "Ca": 0.02, "O": 0.99}, "r²SCAN": {"Al": 0.0, "C": 0.0, "Ca": 0.01, "O": 0.99}, "PBEsol": {"Al": 0.0, "C": 0.0, "Ca": 0.01, "O": 0.98}}, "isotopes": {"⁴³Ca": {"I": "7/2", "γ/2π_MHz/T": -2.869, "Q_barn": -0.0408, "natural_abundance_percent": 0.135, "tests_on_radicals": {"with s-like spin": {"all_electron_a_in_HSE06_MHz": -299, "VASP's_error_percent": {"HSE06": 2, "r²SCAN": 3, "PBEsol": 3}}, "VASP's_error_in_b_in_HSE06_percent": -3}}, "¹³C": {"I": "1/2", "γ/2π_MHz/T": 10.708, "natural_abundance_percent": 1.07, "tests_on_radicals": {"with s-like spin": {"all_electron_a_in_HSE06_MHz": 288, "VASP's_error_percent": {"HSE06": 1, "r²SCAN": 9, "PBEsol": 5}}, "with pure p spin": {"all_electron_a_in_HSE06_MHz": 83.2, "VASP's_error_percent": {"HSE06": 5, "r²SCAN": 40, "PBEsol": 19}}, "VASP's_error_in_b_in_HSE06_percent": 3}}, "¹⁷O": {"I": "5/2", "γ/2π_MHz/T": -5.774, "Q_barn": -0.0256, "natural_abundance_percent": 0.038, "tests_on_radicals": {"with s-like spin": {"all_electron_a_in_HSE06_MHz": -275, "VASP's_error_percent": {"HSE06": 3, "r²SCAN": 15, "PBEsol": 6}}, "with pure p spin": {"all_electron_a_in_HSE06_MHz": -58.8, "VASP's_error_percent": {"HSE06": 5, "r²SCAN": 69, "PBEsol": 19}}, "VASP's_error_in_b_in_HSE06_percent": 2}}, "²⁷Al": {"I": "5/2", "γ/2π_MHz/T": 11.103, "Q_barn": 0.1466, "natural_abundance_percent": 100.0, "tests_on_radicals": {"with s-like spin": {"all_electron_a_in_HSE06_MHz": 640, "VASP's_error_percent": {"HSE06": -1, "r²SCAN": -5, "PBEsol": 0}}, "with pure p spin": {"all_electron_a_in_HSE06_MHz": -118, "VASP's_error_percent": {"HSE06": 4, "r²SCAN": 11, "PBEsol": -4}}, "VASP's_error_in_b_in_HSE06_percent": 0}}}, "about_the_shells": "No symmetry was imposed on the runs. The approximate point group has those of the crystal's operations that keep the nearby atoms within 0.07 Å (0.2 Å in a flexible network, if its bonds match), and the main spins and their couplings within 15%, in HSE06 or on a mesh if one was run. Spins and tensors are averaged over it, since the supercell and its k-point often have less symmetry than the defect. Where they split like nuclei by more than that, the group found is too low. A shell is the nuclei of one element that lie about as far from the defect's middle and whose principal values match within about 5% of the largest, by symmetry or by chance. Its values are their mean, and its place, neighbours and axis are those of one of them. Only the defect's own atoms, those with the most spin and the most strongly coupled are given, and none that lies nearly as close to the defect's image in the next cell. The values are for one frozen structure, whose spin can be gathered on fewer atoms than ESR finds. A real centre that hops or tunnels between like distortions shows their average, and one on another of the host's sites may differ.", "approximate_point_group": "C1", "shells": [{"nucleus": "⁴³Ca", "count": 1, "role": "the defect's own", "place_Å": "0.00 1.31 -0.81", "from_the_nearest_atom_with_the_most_spin_Å": 2.08, "neighbours": "6 O at 2.08 to 2.34 Å", "spin_on_each_atom": {"HSE06": 0.017, "DD-PBE0": 0.017, "r²SCAN": 0.015, "PBEsol": 0.015}, "spin_in_its_sphere_in_HSE06": {"s": 0.005, "p": 0.007, "d": 0.008}, "isotropic_a_MHz": {"HSE06": -17.6, "DD-PBE0": -18.7, "r²SCAN": -16.8, "PBEsol": -13.6}, "axial_b_MHz": {"HSE06": -4.39, "DD-PBE0": -4.47, "r²SCAN": -4.44, "PBEsol": -4.37}, "principal_values_in_HSE06_MHz": [-26.3, -13.2, -13.1], "axis_of_b_in_HSE06": "0.51 0.68 0.53", "quadrupole_coupling_eQVzz/h_MHz": {"HSE06": -4.98, "DD-PBE0": -5.04, "r²SCAN": -4.97, "PBEsol": -4.85}, "η_in_HSE06": 0.44}, {"nucleus": "¹³C", "count": 1, "role": "the defect's own", "place_Å": "0.00 -1.31 0.81", "from_the_nearest_atom_with_the_most_spin_Å": 2.71, "neighbours": "3 O at 1.28 to 1.30 Å", "spin_on_each_atom": {"HSE06": -0.001, "DD-PBE0": -0.001, "r²SCAN": 0.0, "PBEsol": 0.0}, "isotropic_a_MHz": {"HSE06": 0.08, "DD-PBE0": 0.08, "r²SCAN": 0.08, "PBEsol": 0.01}, "core's_part_of_a_in_HSE06_MHz": -0.03, "axial_b_MHz": {"HSE06": 0.75, "DD-PBE0": 0.78, "r²SCAN": 0.71, "PBEsol": 0.63}, "principal_values_in_HSE06_MHz": [1.58, -0.81, -0.53], "axis_of_b_in_HSE06": "0.37 -0.16 0.92"}, {"nucleus": "¹⁷O", "count": 1, "role": "the one with the most spin in HSE06", "place_Å": "-0.94 -0.39 -1.56", "neighbours": "2 Al at 1.80 to 1.83 Å and 1 Ca at 2.08 Å", "spin_on_each_atom": {"HSE06": 0.665, "DD-PBE0": 0.701, "r²SCAN": 0.611, "PBEsol": 0.527}, "spin_in_its_sphere_in_HSE06": {"s": 0.014, "p": 0.556}, "isotropic_a_MHz": {"HSE06": -78.1, "DD-PBE0": -84.1, "r²SCAN": -107, "PBEsol": -50.9}, "core's_part_of_a_in_HSE06_MHz": 87.8, "axial_b_MHz": {"HSE06": -106, "DD-PBE0": -111, "r²SCAN": -97.9, "PBEsol": -82.5}, "principal_values_in_HSE06_MHz": [-290, 27.9, 27.3], "axis_of_b_in_HSE06": "0.22 0.95 -0.23", "quadrupole_coupling_eQVzz/h_MHz": {"HSE06": -12.1, "DD-PBE0": -12.8, "r²SCAN": -10.9, "PBEsol": -8.92}, "η_in_HSE06": 0.26}, {"nucleus": "¹⁷O", "count": 1, "place_Å": "-0.82 -2.59 -1.57", "from_the_nearest_atom_with_the_most_spin_Å": 2.2, "neighbours": "3 Al at 1.78 to 1.94 Å", "spin_on_each_atom": {"HSE06": 0.244, "DD-PBE0": 0.226, "r²SCAN": 0.253, "PBEsol": 0.263}, "spin_in_its_sphere_in_HSE06": {"s": 0.01, "p": 0.212}, "isotropic_a_MHz": {"HSE06": -66.3, "DD-PBE0": -69.8, "r²SCAN": -74.0, "PBEsol": -49.5}, "core's_part_of_a_in_HSE06_MHz": 33.6, "axial_b_MHz": {"HSE06": -41.0, "DD-PBE0": -38.4, "r²SCAN": -42.3, "PBEsol": -42.2}, "principal_values_in_HSE06_MHz": [-148, -25.4, -25.2], "axis_of_b_in_HSE06": "0.05 1.00 0.09", "quadrupole_coupling_eQVzz/h_MHz": {"HSE06": 5.92, "DD-PBE0": 5.76, "r²SCAN": 5.74, "PBEsol": 5.63}, "η_in_HSE06": 0.65}, {"nucleus": "²⁷Al", "count": 1, "place_Å": "0.06 -1.34 -2.77", "from_the_nearest_atom_with_the_most_spin_Å": 1.83, "neighbours": "6 O at 1.83 to 1.97 Å", "spin_on_each_atom": {"HSE06": -0.007, "DD-PBE0": -0.008, "r²SCAN": -0.006, "PBEsol": -0.004}, "spin_in_its_sphere_in_HSE06": {"s": -0.003, "p": -0.005, "d": -0.001}, "isotropic_a_MHz": {"HSE06": -26.4, "DD-PBE0": -28.2, "r²SCAN": -22.5, "PBEsol": -19.2}, "axial_b_MHz": {"HSE06": 0.9, "DD-PBE0": 1.0, "r²SCAN": 0.68, "PBEsol": 0.66}, "principal_values_in_HSE06_MHz": [-27.5, -27.2, -24.6], "axis_of_b_in_HSE06": "-0.53 0.61 0.59", "quadrupole_coupling_eQVzz/h_MHz": {"HSE06": -5.94, "DD-PBE0": -5.74, "r²SCAN": -6.09, "PBEsol": -6.6}, "η_in_HSE06": 0.41}, {"nucleus": "²⁷Al", "count": 1, "place_Å": "-2.48 0.05 -2.38", "from_the_nearest_atom_with_the_most_spin_Å": 1.8, "neighbours": "6 O at 1.80 to 2.00 Å", "spin_on_each_atom": {"HSE06": -0.003, "DD-PBE0": -0.003, "r²SCAN": -0.004, "PBEsol": -0.002}, "spin_in_its_sphere_in_HSE06": {"s": -0.002, "p": -0.004}, "isotropic_a_MHz": {"HSE06": -19.1, "DD-PBE0": -19.9, "r²SCAN": -19.2, "PBEsol": -16.2}, "axial_b_MHz": {"HSE06": 1.42, "DD-PBE0": 1.43, "r²SCAN": 1.2, "PBEsol": 1.13}, "principal_values_in_HSE06_MHz": [-20.7, -20.3, -16.2], "axis_of_b_in_HSE06": "0.86 -0.26 0.45", "quadrupole_coupling_eQVzz/h_MHz": {"HSE06": -5.92, "DD-PBE0": -5.77, "r²SCAN": -6.09, "PBEsol": -6.61}, "η_in_HSE06": 0.49}, {"nucleus": "²⁷Al", "count": 1, "place_Å": "0.01 -4.04 -2.33", "from_the_nearest_atom_with_the_most_spin_Å": 3.85, "neighbours": "6 O at 1.84 to 1.97 Å", "spin_on_each_atom": {"HSE06": 0.01, "DD-PBE0": 0.01, "r²SCAN": 0.01, "PBEsol": 0.011}, "spin_in_its_sphere_in_HSE06": {"s": 0.001, "p": 0.006, "d": 0.004}, "isotropic_a_MHz": {"HSE06": 11.1, "DD-PBE0": 11.7, "r²SCAN": 10.4, "PBEsol": 10.1}, "axial_b_MHz": {"HSE06": 3.61, "DD-PBE0": 3.39, "r²SCAN": 3.63, "PBEsol": 3.75}, "principal_values_in_HSE06_MHz": [18.4, 7.6, 7.47], "axis_of_b_in_HSE06": "-0.47 0.76 0.46", "quadrupole_coupling_eQVzz/h_MHz": {"HSE06": 2.0, "DD-PBE0": 2.1, "r²SCAN": 1.9, "PBEsol": 1.91}, "η_in_HSE06": 0.91}, {"nucleus": "¹⁷O", "count": 1, "place_Å": "-1.62 1.35 -3.56", "from_the_nearest_atom_with_the_most_spin_Å": 2.74, "neighbours": "4 Al at 1.87 to 2.04 Å", "spin_on_each_atom": {"HSE06": 0.029, "DD-PBE0": 0.026, "r²SCAN": 0.038, "PBEsol": 0.045}, "spin_in_its_sphere_in_HSE06": {"s": 0.001, "p": 0.026}, "isotropic_a_MHz": {"HSE06": -5.96, "DD-PBE0": -6.26, "r²SCAN": -7.8, "PBEsol": -4.71}, "core's_part_of_a_in_HSE06_MHz": 4.36, "axial_b_MHz": {"HSE06": -5.48, "DD-PBE0": -5.01, "r²SCAN": -6.79, "PBEsol": -7.57}, "principal_values_in_HSE06_MHz": [-16.9, -0.51, -0.44], "axis_of_b_in_HSE06": "0.35 -0.51 0.79", "quadrupole_coupling_eQVzz/h_MHz": {"HSE06": 1.63, "DD-PBE0": 1.66, "r²SCAN": 1.41, "PBEsol": 1.35}, "η_in_HSE06": 0.43}], "agreement_between_methods": {"about": "Each is against HSE06. The overlap is 1 − Σ|s − s′|/Σ(|s| + |s′|) over all atoms, and is 1 where their spins are the same. The counts and the mean are over the shells above that have a principal value of 5 MHz or more in HSE06, and the mean is of the changes' sizes, in the principal value whose axis lies nearest to that of HSE06's largest.", "DD-PBE0": {"overlap_of_the_atoms'_spins": 0.97, "shells_with_the_same_sign_of_a": "7 of 7", "same_strongest_shell": true, "mean_change_in_the_largest_principal_value_percent": 4}, "r²SCAN": {"overlap_of_the_atoms'_spins": 0.94, "shells_with_the_same_sign_of_a": "7 of 7", "same_strongest_shell": true, "mean_change_in_the_largest_principal_value_percent": 8}, "PBEsol": {"overlap_of_the_atoms'_spins": 0.86, "shells_with_the_same_sign_of_a": "7 of 7", "same_strongest_shell": true, "mean_change_in_the_largest_principal_value_percent": 16}}, "host_crystal": {"space_group": "R-3c", "primitive_cell_Å": ["-4.7596 0.0000 0.0000", "2.3798 -4.1219 0.0000", "-2.3798 1.3740 4.3321"], "supercell_matrix": [[-2, -3, -1], [0, 2, -1], [3, 0, -1]], "nearest_image_Å": 12.7}, "run_times": ["a rough start in PBEsol or PBEsol+U, an HSE06 relaxation, and the couplings in HSE06 and then in the three other methods, in VASP (190 atoms): 9,369 s on 16 vCPUs (AMD EPYC)."]}